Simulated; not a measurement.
{"formula": "Zn5Ga6Al", "space_group": "C2/m", "property": "relaxed structure and formation energy", "method": {"name": "r²SCAN", "program": "dft", "known_error": "On alloys and other crystals with few anions or none in our tests, it missed measured formation enthalpies by 0.05 eV per atom and volumes by 1.5% on average. Its competing phases and elements may have used any of our builds. Put on one zero, their energies agreed within 0.13 meV per atom in nine of ten, but about one magnetic run in fifty ended in another state."}, "notes": ["The hull is built from a list of measured and predicted phases of these elements, in the same method. Most of those were relaxed by a learned potential and then loosely by DFT, which in a few left the potential's cell as it was.", "The states at the Fermi level are averaged over about 0.1 eV.", "A label such as Zn1 counts that element's sites, in the structure's order.", "The formation energy is relative to hcp Zn, α-Ga and fcc Al.", "Our list of phases has no other structure of this formula, so none was compared."], "values": {"formation_energy_eV_per_atom": 0.086, "energy_above_hull_meV_per_atom": 86, "cohesive_energy_eV_per_atom": 2.25, "band_gap_eV": 0.0, "states_at_fermi_level_per_eV_per_atom": 0.27, "unenhanced_sommerfeld_coefficient_mJ_per_K2_per_mol_of_atoms": 0.63, "density_g_per_cm3": 6.53, "volume_Å3_per_atom": 16.35, "magnetic_order": "none", "dimensions_of_bonding": 3, "is_polar": false, "nearest_neighbours_Å": {"Zn–Ga": 2.64, "Ga–Al": 2.7}, "neighbours": {"Zn1": "6 Ga (4 at 2.64 and 2 at 2.65 Å) and 6 Zn (4 at 3.12 and 2 at 3.14 Å) [distorted cuboctahedron]", "Zn2": "6 Ga (2 at 2.66 and 4 at 2.68 Å), 4 Zn (1 at 2.92, 2 at 3.09 and 1 at 3.14 Å) and 2 Al at 3.05 Å [distorted cuboctahedron]", "Zn3": "6 Ga (4 at 2.65 and 2 at 2.67 Å), 1 Al at 3.01 Å and 5 Zn (2 at 3.09, 2 at 3.12 and 1 at 3.19 Å) [distorted cuboctahedron]", "Ga1": "5 Zn (3 at 2.65 and 2 at 2.68 Å), 1 Al at 2.70 Å and 6 Ga (2 at 3.05, 2 at 3.09 and 2 at 3.11 Å) [distorted cuboctahedron]", "Ga2": "5 Zn at 2.64 to 2.68 Å, 1 Al at 2.71 Å and 6 Ga at 3.01 to 3.13 Å [distorted cuboctahedron]", "Al": "6 Ga (2 at 2.70 and 4 at 2.71 Å) and 6 Zn (2 at 3.01 and 4 at 3.05 Å) [cuboctahedron]"}, "lowest_mixture_of_other_formulas": [{"formula": "Ga", "share_of_atoms": 0.5}, {"formula": "Zn", "share_of_atoms": 0.417}, {"formula": "Al", "share_of_atoms": 0.083}], "energy_above_that_mixture_meV_per_atom": 86}, "structure": {"cell": {"a": 8.149, "b": 9.202, "c": 5.364, "beta": 102.63}, "sites": [["Zn", "2a", 0, 0, 0], ["Zn", "4g", 0, 0.3412, 0], ["Zn", "4h", 0, 0.1734, 0.5], ["Ga", "4i", 0.243, 0, 0.7431], ["Ga", "8j", 0.2458, 0.1691, 0.2424], ["Al", "2d", 0, 0.5, 0.5]], "relaxed_in": "r²SCAN", "before_relaxation": {"source": "a calculated one from the Alexandria database", "space_group": "C2/m", "cell": {"a": 8.934, "b": 9.231, "c": 5.063, "beta": 101.72}, "sites": [["Zn", "2a", 0, 0, 0], ["Zn", "4g", 0, 0.3446, 0], ["Zn", "4h", 0, 0.1815, 0.5], ["Ga", "4i", 0.2386, 0, 0.7348], ["Ga", "8j", 0.2443, 0.1671, 0.2439], ["Al", "2d", 0, 0.5, 0.5]]}}, "notes_on_the_results": {"notes": ["DFT reaches this structure both by itself and after a learned potential has taken the relaxation's first steps. No distortion of lower symmetry was looked for, except any that an order of spins or orbitals brings, so the crystal may be unstable against one.", "No lower state came from starting with parallel spins."]}, "run_times": {"relaxation_and_ground_state": ["The learned potential PET-MAD, first guess at the structure, which DFT may not use (12 atoms): 13 s on 4 vCPUs (AMD EPYC).", "r²SCAN single point, 3 runs (12 atoms): from 12 s (48 k-points, spin-polarised) to 23 s (54 k-points, spin-polarised) on 4 vCPUs, summing to 47 s.", "r²SCAN single point, 3 runs (12 atoms): from 7 s (196 k-points, spin-polarised, light settings) to 11 s (480 k-points) on 16 vCPUs (AMD EPYC), summing to 29 s.", "r²SCAN relaxation, 5 runs (12 atoms): from 9 s (75 k-points, 9 steps) to 32 s (192 k-points, 16 steps) on 16 vCPUs (AMD EPYC), summing to 98 s.", "r²SCAN single point with band energies (12 atoms, 288 k-points, bands at 323 k-points): 21 s on 16 vCPUs (AMD EPYC).", "Together these used 43 vCPU-minutes."]}}